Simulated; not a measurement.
{"formula": "ICl", "space_group": "P2_1/c", "property": "relaxed structure and ground state", "method": {"name": "BEEF-vdW", "program": "VASP 6.6.1", "in_general": "The crystal is relaxed with density functional theory in VASP, a plane-wave PAW code, using BEEF-vdW, a nonlocal van der Waals functional that was trained on molecules, solids and surfaces, with spin. DFT starts from a learned potential's guess (PET-MAD or PET-OMat) where that lies near the starting structure, and from the starting structure too where the guess goes far. A few collinear magnetic orders are tried wherever a moment survives, and the relaxation keeps the starting symmetry unless such an order lowers it. All this is at 0 K, for perfectly ordered crystals, without zero-point energy, spin–orbit coupling or a Hubbard U. VASP gives the energies, forces and stresses, and our own optimiser moves the atoms and the cell, with the stress corrected for the finite cutoff."}, "values": {"volume_Å3_per_atom": 41.76, "density_g_per_cm3": 3.23, "formation_energy_eV_per_atom": -0.235, "band_gap_eV": 1.77, "least_direct_gap_eV": 1.85, "magnetic_order": "none"}, "structure": {"cell": {"a": 12.659, "b": 4.822, "c": 12.025, "beta": 114.45}, "sites": [["I", "4e", 0.1854, 0.1407, 0.1061], ["I", "4e", 0.2862, 0.5803, 0.8573], ["Cl", "4e", 0.0963, 0.1642, 0.385], ["Cl", "4e", 0.4517, 0.7062, 0.3404]], "relaxed_in": "BEEF-vdW", "starting_structure": "a measured one from the Crystallography Open Database", "before_relaxation": {"space_group": "P2_1/c", "cell": {"a": 12.357, "b": 4.38, "c": 11.9, "beta": 117.45}, "sites": [["I", "4e", 0.179, 0.134, 0.091], ["I", "4e", 0.297, 0.632, 0.861], ["Cl", "4e", 0.084, 0.152, 0.378], ["Cl", "4e", 0.462, 0.642, 0.342]]}}, "measured": ["Measured at an unlisted temperature: a = 12.357 Å, b = 4.380 Å, c = 11.900 Å and β = 117.45° (Wyckoff, Crystal Structures, volume 1, 1963; COD 9008992). The relaxed volume is 16.9% larger. In the measured cell, the relaxed fractional coordinates put the farthest atom 0.31 Å from its measured place. One I atom's nearest Cl in the measured crystal lies at 2.37 Å, and in the relaxed one those two lie 2.42 Å apart. Either the calculation or the measurement may be at fault, since published coordinates are often much less sure than the cell."], "notes_on_the_results": {"notes": ["Relaxed ICl: space group P2_1/c, 16 atoms in the primitive cell, 41.76 Å³ per atom, 3.23 g/cm³", "Neighbours: I1 has 1 Cl at 2.60 Å and 1 I at 2.95 Å (Cl–I–I 180°). I2 has 2 Cl at 2.42 and 2.82 Å and 1 I at 2.95 Å. Cl1 has 2 I at 2.60 and 2.82 Å (104° apart). Cl2 has 1 I at 2.42 Å.", "The strongest bonds, judged by their lengths, form chains, and the shortest contact between those is Cl–Cl at 3.77 Å.", "DFT ends in this structure both from the starting structure and from a learned potential's guess.", "Formation energy: −0.235 eV per atom, from solid I₂ (space group Cmce) and Cl₂ molecules.", "Magnetism: no moments survive from a start with parallel spins.", "Band gap (BEEF-vdW): 1.77 eV, indirect, from the zone-boundary point k = (0.5, 0, 0) to a point near k = (0.53, 0.02, −0.42). At their nearest, the two edges' k-points lie 0.24 Å⁻¹ apart. The least direct gap is 1.85 eV, at a point near k = (0.56, 0.01, −0.31). Here k is in the reciprocal axes of the conventional cell."]}, "run_times": {"this_calculation": ["VASP, BEEF-vdW single point, 2 runs (16 atoms, spin-polarised, light settings): 68 s (15 k-points) and 71 s (12 k-points) on 32 vCPUs (AMD EPYC).", "The learned potential PET-OMat, finite-difference Hessian to precondition DFT's relaxation, 5 runs (16 atoms): 9 to 11 s each on 4 vCPUs (AMD EPYC), summing to 52 s.", "VASP, BEEF-vdW relaxation, 5 runs (16 atoms): from 3.6 min (12 k-points, 3 steps) to 8.4 min (8 k-points, 9 steps) on 32 vCPUs (AMD EPYC), summing to 32 min.", "VASP, BEEF-vdW single point with band energies (16 atoms, 16 k-points, bands at 126 k-points): 7.0 min on 32 vCPUs (AMD EPYC).", "Together these used 22 vCPU-hours."]}}